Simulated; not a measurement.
{"formula": "NaBiNiO4", "space_group": "Imma", "property": "refractive index and optical absorption", "method": {"name": "r²SCAN+U by independent particles, moved to HSE06's gap, without excitons, local fields, phonons or spin–orbit coupling", "program": "dft", "known_error": "We have no test on magnets, and in our tests on 54 other crystals with direct gaps over 1.2 eV, it missed the refractive index measured below the gap by 3% on average."}, "notes": ["The onsets share the error of HSE06's gap. In our tests on 44 magnetic insulators of 3d metals, HSE06 missed the measured gap, mostly an edge of absorption, by 0.7 eV on average, and was usually too wide.", "The remaining notes are on the crystal's structure and ground state.", "In our tests on oxides of divalent Mn or Ni, the gap in r²SCAN with a U was mostly too narrow, by up to 1.8 eV.", "r²SCAN+U can choose the wrong magnetic order, or give one to a crystal that really has none."], "caution": "Some of these results are doubtful; see the notes after them.", "structure": {"cell": {"a": 6.311, "b": 6.612, "c": 8.845}, "sites": [["Na", "4e", 0, 0.25, 0.6392], ["Bi", "4a", 0, 0, 0], ["Ni", "4c", 0.25, 0.25, 0.25], ["O", "8h", 0, 0.0394, 0.2309], ["O", "8i", 0.223, 0.25, 0.0105]], "relaxed_in": "r²SCAN+U (U = 2.4 eV on Ni)", "starting_structure": "a calculated one from the Alexandria database"}, "values": {"refractive_index_at_long_wavelengths": 2.06, "electronic_permittivity": 4.23, "refractive_index_at_589_nm": 2.16, "refractive_index_at_589_nm_by_polarisation": {"along a": 2.05, "along b": 2.17, "along c": 2.26}, "birefringence_at_long_wavelengths": 0.182, "birefringence_at_589_nm": 0.213, "abbe_number": null, "onset_of_direct_absorption_at_1_per_μm_eV": 2.92, "onset_above_band_gap_eV": 1.2, "onset_of_direct_absorption_at_10_per_μm_eV": 3.36, "direct_absorption_at_589_nm_per_μm": 0.063, "efficiency_of_an_ideal_solar_cell_0.5_μm_thick_by_direct_absorption_percent": 5.4}, "ground_state": {"method": "r²SCAN+U", "program": "dft", "energy_above_hull_meV_per_atom": 24, "magnetic_order": "antiferromagnetic"}, "notes_on_the_results": {"notes": ["Every transition is moved up by 0.96 eV, which makes the least direct gap 1.72 eV, as in HSE06. That is also its band gap.", "The transition across r²SCAN+U's least direct gap is forbidden or nearly so: its Kane energy 2|p|²/m is under 0.01 eV. The first transition at that point whose mean Kane energy is 1 eV or more lies 1.56 eV higher.", "Direct absorption that is under 1 per μm, but can still matter in a thick piece, begins at the least direct gap of 1.72 eV.", "Some polarisation reaches 1 per μm at 2.87 eV, and at 3.07 eV all of them do, a spread of 0.21 eV. By axis, it is first reached at 2.87 eV along a, 2.92 eV along b and 3.07 eV along c.", "Up to 9 eV, the mean ε₂, smoothed by 0.1 eV, has peaks of 3.0 at 4.5 eV, 2.9 at 5.4 eV and 4.1 at 7.3 eV.", "Light of 589 nm lies above the direct gap, so the index there is the real part of a complex one, which we haven't tested and which can change fast with the wavelength. The mean index rises by 0.0987 from 656 to 486 nm, for an Abbe number of 11.8, which doesn't count, since the crystal absorbs at or near those wavelengths.", "Sunlight (AM1.5G) offers 22.0 mA/cm² above the band gap of 1.72 eV, of which a film 500 nm thick on a mirror, with no reflection at its front, absorbs 4.3. With only the radiative loss of a perfect absorber with that gap, a film's efficiency would be 5.4%. That is as uncertain as the absorption near the edge.", "The shift exceeds the gap that it corrects, so the strength of the absorption near the edge is uncertain. Where that absorption is strong, the index is uncertain too, even at long wavelengths. In a magnet one shift for all transitions is crude, and those within an ion's own shell, which colour many such crystals, are missing. If p, d or f levels of Bi form a band edge, spin–orbit coupling mixes them, which can brighten a weak or forbidden transition, though not one that parity forbids, and can shrink the spread between polarisations.", "The remaining notes are on the crystal's structure and ground state.", "The ground state's band edges weren't searched for again with spin–orbit coupling, so its gap with that may be too wide."]}, "run_times": {"this_property": ["HSE06 single point with band energies (28 atoms, 24 k-points, bands at 3 k-points, spin-polarised): 90 s on 16 vCPUs (Intel Xeon).", "r²SCAN+U single point with independent-particle optics (28 atoms, 96 k-points, 48-point k-mesh for the optics, 233 bands, k·p interpolation between the k-points, spin-polarised): 2.2 min on 16 vCPUs (Intel Xeon).", "r²SCAN+U single point with independent-particle optics (28 atoms, 96 k-points, 1 k-point for the optics, 56 empty bands, spin-polarised): 51 s on 16 vCPUs (Intel Xeon).", "Together these used 74 vCPU-minutes."]}}